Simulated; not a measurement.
{"step": "CH3NC(CH2)NCH3* → CH3NCNCH3* + CH2*", "face": "CoSi₂(111)", "about": "Part of a network of reactions for the thermal atomic layer deposition of CoSi2 on itself. The slab was cut from the crystal at rev-vdW-DF2's lattice (a = 5.349 Å), and is 10.7 Å thick, with its lowest 50% of atoms held and Si outermost. In rev-vdW-DF2 it had the lowest surface energy of 18 endings of 9 low-index faces that aren't polar, each in its smallest cell, at chemical potentials midway between those of the film's equilibria with its two neighbouring solids. In rev-vdW-DF2's tests of this slab with Cl, CO and an adatom, a finer k-mesh than the energies' moved an energy of adsorption by up to 0.02 eV (1.6%), a wider cell (where the site was the same) by 0.01 eV (1.2%), and more held layers by 0.09 eV (7.5%), where the percentages are of those energies' mean size.", "method": "Plane-wave PAW DFT in our DFT code. rev-vdW-DF2 made the structures and vibrations, from starts that learned potentials proposed, and r²SCAN+rVV10, optB88-vdW and RPBE are single points on those structures. optB88-vdW is close kin to rev-vdW-DF2, so their agreement shows little, and RPBE has no dispersion, so it binds large fragments too weakly. A star marks what is adsorbed. Each fragment is alone in its cell on a clean face, where a film that grows is crowded and rough. Energies are electronic, with no zero-point energy unless they say so. The slab is Co36Si72, with its lowest 54 atoms held, in a cell of 1.12 nm² by 27.5 Å, with a dipole correction. Its k-mesh is 2×2 shifted for structures and 3×3 shifted for energies, which are extrapolated from a Gaussian smearing of 0.2 eV. Each energy had a search for lower electronic states. rev-vdW-DF2's also tested for a magnet, and the other methods have spin only where it found one. Wavenumbers are with the slab held still, so by the reduced mass the stretch of a bond to one of its atoms is too low, by up to about half where that atom is much the lighter. Reactants and products are each at their lowest found, and apart, from runs that aren't among those timed here. Atoms count as bonded within 1.22 times the sum of their covalent radii plus 0.1 Å, and hollows of different stacking aren't told apart.", "search": "The learned potential PET-MAD began 18 scans and 40 guesses with the bonds half made, and refined the lowest, which it also tried at 24 other places. Another learned potential climbed from 32 copies of the lowest tops. A second search began from a low pose of CH3NC(CH2)NCH3* that DFT had relaxed, and DFT also tried pulling that apart. DFT tried 2 of the lowest paths, and a lower one may exist. Moves between sites and conformers are taken to be faster than the step. One calculator jumped between all these structures, which is the likely cause of any warning on its trajectory's energy.", "known_errors": ["Against 15 barriers of small molecules on Ru, Rh, Ir and NiAl, derived from measurements (three are those of functionals that match molecular beams, one of them RPBE), the mean absolute error was 0.41 eV (46% of the mean size) in rev-vdW-DF2, 0.50 (55%) in r²SCAN+rVV10, 0.35 (39%) in optB88-vdW and 0.16 (18%) in RPBE. On average rev-vdW-DF2 put the 7 from the gas 0.56 eV (77%) too low, the 5 splittings on the surface 0.29 eV (31%) too low and the 3 recombinations 0.28 eV (22%) too high. In rev-vdW-DF2, 29 differences between them of over 0.2 eV (0.87 on average) were 58% off, and 86% had the right sign. So rev-vdW-DF2 missed our pass mark (0.2 eV and 25%, with differences under 50% off and 85% right in sign). RPBE met it. Trends between faces are barely tested. No measured case had a halogen, a precursor or a large ligand, or was on Mo or a silicide.", "A random 162 steps were searched again on PET-MAD alone, about three times as hard and from another seed. In rev-vdW-DF2 its top was over 0.1 eV lower (about 14% of a typical barrier) in 24, and that much higher in 11. Only 10 of the lower ones were converged saddles that lead to the products, and those were at most 0.5 eV lower.", "As a test of the program alone, VASP made r²SCAN+rVV10 single points on the same structures for 1099 steps of smaller fragments without spin. Its barriers differed from our DFT code's by a mean 0.004 eV (0.6% of their mean size), and by at most 0.03."], "outcome": "On the lowest proposed path DFT found no saddle, and its start relaxed straight to the products. The top is no stationary point: DFT relaxed it with its reacting coordinates held where PET-MAD's path was highest, and with springs on any other bond within the adsorbate that was about to part.", "top_above_the_reactants_eV": {"r²SCAN+rVV10": 1.15, "optB88-vdW": 1.22, "RPBE": 0.99}, "reaction_energy_eV": {"rev-vdW-DF2": 0.06, "r²SCAN+rVV10": -0.07, "optB88-vdW": 0.13, "RPBE": -0.19, "range": "0.32 eV, 284% of their mean size (0.20 eV without RPBE)", "signs": "differ"}, "rates": {"about": "By transition-state theory, at kT/h over the highest in free energy of the top and the two sides, with no tunnelling, diffusion or count of equivalent paths. Where two fragments meet, a constant is per site, and is to be multiplied by both coverages. The adsorbate's atoms vibrate harmonically on a rigid slab, with imaginary modes and those under 50 cm⁻¹ raised to that, which understates the entropy of what is loosely bound.", "°C": [200, 300, 400], "forward": {"rev-vdW-DF2_zero_point_change_to_the_top_eV": -0.12, "rev-vdW-DF2_prefactor_over_the_top_at_300_°C_per_s": "1.1e+14", "log10_rate_constant_per_s": {"rev-vdW-DF2": [2.3, 4.5, 6.0], "r²SCAN+rVV10": [2.9, 5.0, 6.4], "optB88-vdW": [2.2, 4.4, 5.9], "RPBE": [4.6, 6.4, 7.6], "range": [2.4, 2.0, 1.7], "range_without_RPBE": [0.7, 0.6, 0.5]}}, "backward": {"rev-vdW-DF2_zero_point_change_to_the_top_eV": -0.04, "rev-vdW-DF2_prefactor_over_the_top_at_300_°C_per_s": "9.0e+12", "log10_rate_constant_per_s": {"rev-vdW-DF2": [1.2, 3.3, 4.8], "r²SCAN+rVV10": [0.3, 2.6, 4.1], "optB88-vdW": [1.7, 3.7, 5.2], "RPBE": [0.8, 2.9, 4.5], "range": [1.4, 1.1, 1.1], "range_without_RPBE": [1.4, 1.1, 1.1]}}}, "in_rev-vdW-DF2": {"apart": {"CH3NC(CH2)NCH3*": "N to 1 Si; N to 1 Co and 1 Si", "CH2*": "C to 1 Co and 1 Si", "CH3NCNCH3*": "N to 1 Si (×2); C to 1 Co and 2 Si"}, "along_the_path": {"top": {"eV_against_the_top_on_the_structures_mesh": 0.0, "parting_C1–C4_Å": 2.87, "bonded": "C to 1 Si; C to 1 Co and 2 Si; N to 1 Si (×2)"}, "after": {"eV_against_the_top_on_the_structures_mesh": -0.55, "parting_C1–C4_Å": 2.25, "bonded": "C to 1 Co and 1 Si; C to 1 Co and 2 Si; N to 1 Si (×2)"}}, "at_the_top": {"bonds_to_the_slab_Å": {"C1–Si(s)": [1.78], "C4–Co(s)": [1.96], "C4–Si(s)": [2.33, 2.35], "N5–Si(s)": [1.82], "N10–Si(s)": [1.82]}, "own_bonds_Å": {"C4–N5": 1.34, "N5–C6": 1.46, "C4–N10": 1.34, "N10–C11": 1.46}, "bader_charge_e": -2.03, "bader_charges_e": {"C1": -0.88, "C4": 0.79, "N5": -1.41, "C6": 0.33, "N10": -1.42, "C11": 0.33}, "work_function_eV": {"clean": 5.15, "with_it": 4.02}, "d_band_centre_of_the_bonded_atoms_when_clean_eV": -1.26, "largest_move_of_a_slab_atom_Å": 0.15, "wavenumbers_cm-1": "213i 3 81 83 125 141 180 222 233 243 279 357 418 481 560 667 681 710 808 872 978 1071 1080 1130 1169 1241 1326 1361 1401 1424 1431 1446 1454 1490 2934 2945 2999 3011 3013 3021 3025 3113", "structure_Å": "C1 0.00 0.00 1.68; H2 0.84 -0.64 1.95; H3 -0.51 0.49 2.52; C4 2.23 1.75 1.25; N5 1.85 2.95 1.72; C6 2.25 3.63 2.95; H7 1.73 4.59 2.98; H8 1.95 3.04 3.83; H9 3.33 3.82 2.98; N10 3.13 0.86 1.69; C11 3.92 0.88 2.92; H12 4.63 1.72 2.95; H13 3.26 0.93 3.80; H14 4.49 -0.06 2.97; Si(s) -0.45 0.22 -0.03; Co(s) 1.57 1.35 -0.56; Si(s) 1.46 3.60 0.06; Si(s) 3.47 0.16 0.05"}}, "run_times": ["a search for a fragment's poses with the learned potential PET-MAD (122 atoms): 1,126 s on 16 vCPUs (AMD EPYC).", "a search for a step's saddles with the learned potential PET-MAD, 2 runs (122 atoms): 3,356 to 3,499 s each on 16 vCPUs (AMD EPYC, Intel Xeon).", "rev-vdW-DF2 search for a saddle and its ends in our DFT code, with the learned potential PET-MAD choosing the steps, 4 runs (122 atoms): 579 to 4,909 s each on 16 vCPUs (AMD EPYC, Intel Xeon).", "rev-vdW-DF2 relaxation of a slab in our DFT code (108 atoms): 32 s on 16 vCPUs (AMD EPYC).", "rev-vdW-DF2 single point on a slab in our DFT code, with a search for lower electronic states, 3 runs (108 to 122 atoms): 19 to 446 s each on 16 vCPUs (AMD EPYC).", "r²SCAN+rVV10 single point on a slab in our DFT code, with a search for lower electronic states, 2 runs (108 to 122 atoms): 115 to 214 s each on 16 vCPUs (AMD EPYC).", "optB88-vdW single point on a slab in our DFT code, with a search for lower electronic states, 2 runs (108 to 122 atoms): 45 to 68 s each on 16 vCPUs (AMD EPYC).", "RPBE single point on a slab in our DFT code, with a search for lower electronic states, 2 runs (108 to 122 atoms): 34 to 66 s each on 16 vCPUs (AMD EPYC).", "searches for saddles and their ends with a learned potential, and not DFT (122 atoms): 36 s on one shared H100.", "rev-vdW-DF2 relaxation of a held top in our DFT code, with the learned potential PET-MAD choosing the steps (122 atoms): 97 s on 16 vCPUs (Intel Xeon).", "rev-vdW-DF2 force constants of an adsorbate by finite differences in our DFT code, 3 runs (122 atoms): 600 to 715 s each on 16 vCPUs (AMD EPYC)."]}